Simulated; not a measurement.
{"formula": "GdYSe2F2", "space_group": "P4mm", "property": "effective masses", "method": {"name": "r²SCAN without spin–orbit coupling or phonons, as the bare bands' conductivity masses, averaged over each edge's carriers at 300 K", "program": "The DFT code and BoltzTraP2 26.3.1", "known_error": "We have no test on magnets, whose masses depend strongly on the functional."}, "notes": ["A carrier's mass is the harmonic mean over directions.", "The distance to the next band is the least at one k-point, among the states within 0.1 eV of the edge.", "Spin–orbit coupling on its heavy atoms can change the masses markedly.", "The moments are held in their order, which a real crystal may have lost at 300 K. Another order, even of nearly the same energy, can halve or double a heavy mass.", "The remaining notes are on the crystal's structure and ground state.", "The gap in r²SCAN is typically 20 to 30% too narrow, by our tests.", "r²SCAN can choose the wrong magnetic order, or give one to a crystal that really has none."], "structure": {"cell": {"a": 3.903, "c": 7.093}, "sites": [["Gd", "1a", 0, 0, 0], ["Y", "1b", 0.5, 0.5, 0.4316], ["Se", "1a", 0, 0, 0.5698], ["Se", "1b", 0.5, 0.5, 0.8606], ["F", "2c", 0.5, 0, 0.2189]], "relaxed_in": "r²SCAN", "starting_structure": "a calculated one from the Open Quantum Materials Database"}, "values": {"electron_mass_mₑ": 0.45, "electron_masses_by_direction_mₑ": {"in the ab plane": 0.34, "along c": 1.2}, "electron_density_of_states_mass_mₑ": 0.51, "effective_density_of_conduction_states_at_300_K_per_cm3": 9.1e+18, "distance_to_the_next_conduction_band_of_its_spin_eV": 0.69, "hole_mass_mₑ": 0.62, "hole_masses_by_direction_mₑ": {"in the ab plane": 0.42, "along c": 7.5}, "hole_density_of_states_mass_mₑ": 1.5, "effective_density_of_valence_states_at_300_K_per_cm3": 4.8e+19, "distance_to_the_next_valence_band_of_its_spin_eV": 0.0}, "ground_state": {"method": "r²SCAN", "program": "dft", "energy_above_hull_meV_per_atom": 20, "magnetic_order": "antiferromagnetic"}, "notes_on_the_results": {"notes": ["Two bands of one spin meet at the valence top, to within 5 meV.", "The magnetic cell is twice as large as the crystal's primitive cell. That folds the bands, so the next band can be the same one, brought from another wavevector."]}, "run_times": {"this_property": ["r²SCAN single point with band energies, 7 runs (12 atoms, 250 k-points, spin-polarised): from 13 s (bands at 1 k-point) to 85 s (bands at 204 k-points) on 16 vCPUs (Intel Xeon), summing to 5.8 min.", "BoltzTraP2, band interpolation and Boltzmann transport (12 atoms, 8 bands, 736 irreducible k-points): 38 s on 4 vCPUs (Intel Xeon).", "Together these used 96 vCPU-minutes."]}}